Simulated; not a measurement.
{"formula": "Ni5Al2", "space_group": "Cccm", "property": "Bader charges", "method": {"name": "r²SCAN, with Bader's analysis of the density", "program": "our DFT code", "known_error": "In our tests on over 100 crystals, our DFT code's and VASP's mean charges of an element differed by 0.01 e in the median, and by about 0.3 e at most, in perchlorates, where our DFT code's match a calculation with all the electrons."}, "notes": ["Sites are numbered by element in the order of the structure's list, and are given only where an element's atoms differ by 0.05 e or more.", "A Bader charge is not an oxidation state: in a salt it's usually smaller, and in an alloy it also counts how the atoms share the space.", "Our own script averages the atoms' charges, and gives any maximum of the density on a bond between two like atoms of a non-metal or metalloid to those atoms.", "Electrons between the atoms, as in an electride, count as an atom's unless the density has a maximum there."], "values": {"mean_charges_e": {"Ni": -0.78, "Al": 1.96}, "charges_of_unlike_sites_e": {"Ni1": -0.9, "Ni2": -0.69, "Ni3": -0.82}, "mean_basin_volumes_Å3": {"Ni": 13.7, "Al": 5.8}}, "structure": {"cell": {"a": 5.81, "b": 10.927, "c": 5.062}, "sites": [["Ni", "4a", 0, 0, 0.25], ["Ni", "8h", 0, 0.2315, 0.25], ["Ni", "8l", 0.2175, 0.3816, 0], ["Al", "8l", 0.2006, 0.6073, 0]], "relaxed_in": "r²SCAN", "starting_structure": "a calculated one from the Alexandria database"}, "ground_state": {"method": "r²SCAN", "program": "our DFT code", "energy_above_hull_meV_per_atom": 105, "magnetic_order": "none"}, "run_times": {"this_property": ["Our DFT code, r²SCAN single point with Bader charges (14 atoms, 640 k-points): 35 s on 16 vCPUs (Intel Xeon)."]}}